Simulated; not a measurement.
{"film": "amorphous In–Ga oxide (In:Ga = 1:5)", "defect": "an oxygen vacancy", "method": "Plane-wave PAW DFT in VASP 6.6.1, with the potentials In_d, Ga_d_GW, Zn, O and H, at 450 eV, in a periodic amorphous cell of about 72 metal atoms, made self-consistent at the one k-point (¼, ¼, ¼). Each run begins with a rough one in PBEsol, which in a charged cell gives a BRMIX warning, as it starts from neutral atoms. Every run is a single point at a structure that r²SCAN relaxed in our DFT code, in a cell that a learned potential had quenched. A defect's structure is a minimum from a search about one site. It needn't be the lowest there, nor its charge the stable one. The cell has one defect for about 100 O, and a uniform background cancels any charge. Its O are matched to the perfect film's by the least movement, which also names any vacant site, and a distance from the defect is from the nearest of that site and its H. r²SCAN and LAK are meta-GGAs, and HSE06 is a screened hybrid. A hyperfine coupling, as ESR or ENDOR sees it, is between the cell's one unpaired electron and a nucleus, with the atoms at rest, scalar relativity and no spin–orbit coupling. It has an isotropic (Fermi contact) part and a dipolar one, and its principal values include both. The core's polarisation is included for O, and left out for the metals. The nuclear g-factors are 5.586 for ¹H, −0.758 for ¹⁷O, 1.231 for ¹¹⁵In, 1.344 for ⁶⁹Ga and 0.350 for ⁶⁷Zn, from PySCF's table. An atom's spin is that within its own sphere, so the atoms' spins add up to less than one, and H's small sphere holds only about 37% of a neutral H atom's. The spread is the share of the atoms over which the spin lies, by the participation ratio of their spins' sizes. The pattern's standard deviation is that in field of all the ESR lines together, resolved splittings included, from the couplings of all the cell's In, Ga and H, taken as those isotopes, over all directions, at a g of 2 and in a much greater field. It isn't one line's width, and where one nucleus gives most of it, ESR may see separate lines. In, Ga and Zn count as bonded to O within 2.65, 2.35 and 2.5 Å, and to H within 2.45, 2.2 and 2.25, and H to O within 1.3.", "film's_making": "The film is modelled by 8 cubic, periodic and stoichiometric cells of 180 atoms, with no surface and no hydrogen of their own. A learned potential cooled each from a melt, at 10 K/ps from 1,900 to 700 K, at no pressure. r²SCAN relaxed the cells to zero pressure, though a cube keeps a shear stress of about 1 GPa, and aged them: it put a vacancy (neutral, and +2) or a proton at each O, or a hydride beside each metal atom, relaxed, undid that and relaxed again, and kept any form that was over 0.04 eV lower with no O–O or metal–metal bond. A wider search can still find lower ones. A sputtered or ALD film isn't made so, and its structure may differ.", "known_errors": "Such a form is almost never the stable one, and many sites have none. Of about 2,100, 99% lay over the mean of the two neighbouring charges in HSE06, and a neutral H atom by 1.7 to 3.2 eV. In eight small radicals in r²SCAN, each element's largest principal values were on average within 3% of those of PySCF with all electrons. In another, whose spin lies in a p orbital of O, r²SCAN's isotropic part there was 50% too large, and HSE06's 4%. At a Zn with spin in its d shell, the core's term that is left out can exceed the isotropic coupling. In six defects' cells in r²SCAN, four k-points moved the largest isotropic coupling by at most 3%, though in three the gap closed, so a larger cell, which wasn't tried, might not hold the electron so. LAK's and HSE06's values are at r²SCAN's structure, and would differ at their own. No second code has repeated a film.", "lab_check": "Against the largest principal values at ten nuclei, of interstitial Zn in ZnSe, H in CaF₂, muonium in MgO and the radicals ZnH, GaO and InO, HSE06's median miss was 5%, with eight within 30%, which passes our bars of 15% and three quarters. r²SCAN's was 5%, and LAK's 6%. But the only Ga and In among them, in GaO and InO, were 46 and 68% too small in HSE06, 30 and 44% in r²SCAN, and 10 and 12% in LAK. We found no measured coupling of a vacancy, or in a film.", "series": "Hyperfine couplings: oxygen vacancies in amorphous In–Ga oxide (In:Ga = 1:5)", "cell": {"name": "cell 6, site 101", "atoms_with_no_defect": "In12 Ga60 O108", "side_Å": 13.13, "film's_density_g/cm³": 5.5}, "charge": "+1", "metals_about_the_vacant_site_in_the_perfect_film": "InGa2", "atoms_within_4_Å_of_the_defect_or_described_below,_by_their_numbers_in_this_cell,_xyz_in_Å": "the vacant site: 0.00 0.00 0.00; Ga 24: 0.10 -1.46 -0.15; Ga 34: 0.61 0.51 1.81; O 108: 1.52 -0.80 -1.12; In 9: 0.56 0.77 -2.32; O 142: -1.29 -2.24 -0.93; O 75: -2.54 1.29 0.36; O 136: 2.17 1.49 1.26; O 132: 0.52 -2.70 1.09; O 91: 0.83 2.62 -1.11; O 121: -0.46 1.64 2.64; O 145: -1.19 1.86 -2.37; O 86: 1.15 -0.81 2.97; Ga 71: -2.66 1.24 -1.51; O 162: -0.07 -0.95 -3.45; Ga 58: 1.80 3.10 0.34; Ga 26: 3.16 -1.62 -0.70; Ga 41: -3.05 -1.77 -0.97; O 144: -2.84 -0.46 -2.29; O 130: -1.89 -1.63 2.79; O 128: 3.27 -1.50 1.12; Ga 22: -0.94 -3.09 2.15; In 4: 1.48 -0.41 4.95; Ga 50: 3.39 1.81 2.63", "electrons": "one more than O²⁻, OH⁻, H⁻ and H₂ need", "spin's_spread": {"r²SCAN": 0.042, "LAK": 0.043, "HSE06": 0.039}, "atom_with_the_most_spin_in_its_sphere": {"r²SCAN": "Ga 34", "LAK": "Ga 34", "HSE06": "Ga 34"}, "nuclei,_which_are_any_H_and_the_atoms_with_the_most_spin_or_contact_density": [{"nucleus": "⁶⁹Ga of atom 34", "neighbours": "O at 1.77, 1.84 and 1.93 Å; nearest metal Ga at 2.82 Å", "from_the_defect_Å": 1.97, "in_the_perfect_film": "O at 1.78, 1.85, 1.87 and 1.95 Å; nearest metal Ga at 3.17 Å", "moved_from_there_Å": 0.15, "spin_in_s,_p_and_d": {"r²SCAN": "0.066 0.093 0.011", "LAK": "0.065 0.091 0.011", "HSE06": "0.067 0.097 0.013"}, "isotropic_coupling_MHz": {"r²SCAN": 1236, "LAK": 1233, "HSE06": 1237}, "principal_values_MHz": {"r²SCAN": [1173, 1175, 1360], "LAK": [1167, 1168, 1364], "HSE06": [1172, 1173, 1365]}}, {"nucleus": "⁶⁹Ga of atom 24", "neighbours": "O at 1.78, 1.81 and 1.84 Å; nearest metal Ga at 2.82 Å", "from_the_defect_Å": 1.47, "in_the_perfect_film": "O at 1.81, 1.81, 1.84 and 1.86 Å; nearest metal In at 2.94 Å", "moved_from_there_Å": 0.48, "spin_in_s,_p_and_d": {"r²SCAN": "0.029 0.065 0.017", "LAK": "0.029 0.064 0.017", "HSE06": "0.031 0.070 0.018"}, "isotropic_coupling_MHz": {"r²SCAN": 531, "LAK": 534, "HSE06": 549}, "principal_values_MHz": {"r²SCAN": [479, 484, 632], "LAK": [479, 483, 642], "HSE06": [495, 499, 654]}}, {"nucleus": "¹⁷O of atom 108", "neighbours_(and_how_many_O_each_metal_has)": "Ga at 1.84 Å (3 O), Ga at 1.88 Å (4 O), In at 2.20 Å (5 O)", "from_the_defect_Å": 2.05, "in_the_perfect_film": "Ga at 1.83 Å (4 O), Ga at 1.84 Å (4 O), In at 2.43 Å (6 O)", "moved_from_there_Å": 0.76, "spin_in_s,_p_and_d": {"r²SCAN": "0.007 0.075 0.000", "LAK": "0.007 0.078 0.000", "HSE06": "0.007 0.071 0.000"}, "isotropic_coupling_MHz": {"r²SCAN": -60.2, "LAK": -62.7, "HSE06": -59.1}, "principal_values_MHz": {"r²SCAN": [-44.5, -45.5, -90.8], "LAK": [-47.6, -48.5, -92.1], "HSE06": [-43.7, -44.7, -88.9]}}, {"nucleus": "¹⁷O of atom 121", "neighbours_(and_how_many_O_each_metal_has)": "Ga at 1.77 Å (3 O), Ga at 1.79 Å (4 O)", "from_the_defect_Å": 3.15, "in_the_perfect_film": "Ga at 1.78 Å (4 O), Ga at 1.78 Å (4 O)", "moved_from_there_Å": 0.07, "spin_in_s,_p_and_d": {"r²SCAN": "0.003 0.056 0.000", "LAK": "0.003 0.058 0.000", "HSE06": "0.003 0.052 0.000"}, "isotropic_coupling_MHz": {"r²SCAN": -22.9, "LAK": -25.2, "HSE06": -20.4}, "principal_values_MHz": {"r²SCAN": [-11.0, -12.0, -45.8], "LAK": [-13.4, -14.6, -47.4], "HSE06": [-9.3, -10.1, -41.7]}}, {"nucleus": "¹¹⁵In of atom 4", "neighbours": "O at 2.04, 2.06, 2.10, 2.18 and 2.30 Å; nearest metal Ga at 3.25 Å", "from_the_defect_Å": 5.19, "in_the_perfect_film": "O at 2.07, 2.09, 2.10, 2.18 and 2.29 Å; nearest metal Ga at 3.24 Å", "moved_from_there_Å": 0.07, "spin_in_s,_p_and_d": {"r²SCAN": "0.005 0.002 0.000", "LAK": "0.005 0.003 0.000", "HSE06": "0.005 0.002 0.000"}, "isotropic_coupling_MHz": {"r²SCAN": 154, "LAK": 133, "HSE06": 134}, "principal_values_MHz": {"r²SCAN": [151, 151, 160], "LAK": [130, 130, 139], "HSE06": [131, 131, 140]}}, {"nucleus": "⁶⁹Ga of atom 50", "neighbours": "O at 1.84, 1.85, 1.86 and 1.87 Å; nearest metal Ga at 3.07 Å", "from_the_defect_Å": 4.65, "in_the_perfect_film": "O at 1.84, 1.85, 1.86 and 1.88 Å; nearest metal Ga at 3.05 Å", "moved_from_there_Å": 0.03, "spin_in_s,_p_and_d": {"r²SCAN": "0.002 0.001 0.001", "LAK": "0.002 0.001 0.001", "HSE06": "0.002 0.001 0.001"}, "isotropic_coupling_MHz": {"r²SCAN": 38.7, "LAK": 35.5, "HSE06": 33.7}, "principal_values_MHz": {"r²SCAN": [37.3, 37.7, 41.1], "LAK": [33.9, 34.3, 38.2], "HSE06": [32.3, 32.7, 36.1]}}], "ESR_pattern's_standard_deviation_mT": {"whole": {"r²SCAN": 56.3, "LAK": 55.7, "HSE06": 56.0}, "without_the_nucleus_that_adds_most": {"r²SCAN": 26.8, "LAK": 25.6, "HSE06": 26.2}}, "run_times": ["r²SCAN single point with spin, and hyperfine couplings, in VASP (179 atoms): 2,183 s on 16 vCPUs (AMD EPYC).", "LAK single point with spin, and hyperfine couplings, in VASP (179 atoms): 2,588 s on 16 vCPUs (AMD EPYC).", "HSE06 single point with spin, and hyperfine couplings, in VASP (179 atoms): 3,745 s on 32 vCPUs (AMD EPYC)."]}